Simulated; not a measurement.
{"formula": "Mn4SnS8", "space_group": "R-3m", "property": "relaxed structure and formation energy", "method": {"name": "r²SCAN", "program": "dft", "known_error": "On magnetic metals in our tests, it missed measured formation enthalpies by 0.08 eV per atom and volumes by 2% on average. Its competing phases and elements may have used any of our builds. Put on one zero, their energies agreed within 0.13 meV per atom in nine of ten, but about one magnetic run in fifty ended in another state."}, "notes": ["A learned potential took the relaxation's first steps, and DFT finished it. No distortion of lower symmetry was looked for, except any that an order of spins or orbitals brings, so the crystal may be unstable against one.", "The values with spin–orbit coupling rest on a further run, with no atom moved and the spins started along c. All the others leave it out.", "The hull is built from a list of measured and predicted phases of these elements, in the same method. Most of those were relaxed by a learned potential and then loosely by DFT, which in a few left the potential's cell as it was.", "In our tests the cohesive energies of 22 transition metals missed by 0.4 eV per atom on average, and a compound carries its elements' errors in proportion.", "The states at the Fermi level are averaged over about 0.1 eV.", "A label such as Mn1 counts that element's sites, in the structure's order.", "Our list of phases has no other structure of this formula, so none was compared.", "Without a U, r²SCAN can turn an insulating sulfide or selenide with moments into a metal, as r²SCAN did GaV₄S₈ in our tests, though most such metals had no gap in HSE06 either.", "r²SCAN can give a metal moments that are too large, or that the real one lacks, and can choose the wrong order."], "structure": {"cell": {"a": 6.968, "c": 19.128}, "sites": [["Mn", "3a", 0, 0, 0], ["Mn", "9e", 0.5, 0, 0], ["Sn", "3b", 0, 0, 0.5], ["S", "6c", 0, 0, 0.2668], ["S", "18h", 0.1637, 0.8363, 0.596]], "relaxed_in": "r²SCAN", "before_relaxation": {"source": "a calculated one from the Alexandria database", "space_group": "R-3m", "cell": {"a": 6.811, "c": 19.75}, "sites": [["Mn", "3a", 0, 0, 0], ["Mn", "9e", 0.5, 0, 0], ["Sn", "3b", 0, 0, 0.5], ["S", "6c", 0, 0, 0.2681], ["S", "18h", 0.1632, 0.8368, 0.5995]]}}, "values": {"formation_energy_eV_per_atom": -0.753, "energy_above_hull_meV_per_atom": 66, "cohesive_energy_eV_per_atom": 3.82, "band_gap_eV": 0.0, "states_at_fermi_level_per_eV_per_atom": 0.45, "unenhanced_sommerfeld_coefficient_mJ_per_K2_per_mol_of_atoms": 1.06, "density_g_per_cm3": 3.69, "volume_Å3_per_atom": 20.62, "magnetic_order": "ferromagnetic", "kind_of_order_is_decided_in_this_method": true, "net_moment_μB_per_formula_unit": 14.05, "formation_energy_with_spin_orbit_eV_per_atom": -0.752, "band_gap_with_spin_orbit_eV": 0.0, "states_at_fermi_level_with_spin_orbit_per_eV_per_atom": 0.45, "dimensions_of_bonding": 3, "is_polar": false, "nearest_neighbours_Å": {"Mn–S": 2.38, "Sn–S": 2.7}, "neighbours": {"Mn1": "6 S at 2.45 Å [MnS₆ octahedron]", "Mn2": "6 S (2 at 2.38 and 4 at 2.41 Å) [MnS₆ octahedron, angles 87 to 93°]", "Sn": "6 S at 2.70 Å [SnS₆ octahedron, angles 79 to 101°]", "S1": "3 Mn at 2.38 Å", "S2": "3 Mn (2 at 2.41 and 1 at 2.45 Å) and 1 Sn at 2.70 Å"}, "shortest_distances_of_other_pairs_Å": {"Mn–Mn": 3.48, "Mn–Sn": 3.77}, "lowest_mixture_of_other_formulas": [{"formula": "MnS2", "space_group": "P-3m1", "share_of_atoms": 0.462, "formation_energy_eV_per_atom": -0.782, "structure_is_by_analogy": true}, {"formula": "MnS", "space_group": "F-43m", "share_of_atoms": 0.308, "formation_energy_eV_per_atom": -1.12, "structure_is_from": "the Materials Project"}, {"formula": "SnS2", "space_group": "P-3m1", "share_of_atoms": 0.231, "formation_energy_eV_per_atom": -0.492, "structure_is_from": "the Materials Project"}], "energy_above_that_mixture_meV_per_atom": 66}, "notes_on_the_results": {"notes": ["Through its 6 S, Mn1 shares edges with 6 Mn, and corners with 6 Sn. Through its 6 S, Mn2 shares edges with 6 Mn and 2 Sn. Through its 6 S, Sn shares edges with 6 Mn, and corners with 6 Mn.", "The formation energy is relative to antiferromagnetic δ-Mn (lower in r²SCAN than its usual form), grey Sn and orthorhombic S₈.", "The MnS in the mixture lies 45 meV per atom below its usual form, which is in space group Fm-3m (COD 9008675).", "The relaxed crystal is itself among the listed phases, one from Alexandria."]}, "run_times": {"relaxation_and_ground_state": ["The learned potential PET-OMat, first guess at the structure, which DFT may not use (13 atoms): 12 s on 4 vCPUs (AMD EPYC).", "r²SCAN single point (13 atoms, 50 k-points, spin-polarised): 14 s on 4 vCPUs (AMD EPYC).", "r²SCAN single point, 15 runs (spin-polarised): from 7 s (26 atoms, 100 k-points, light settings) to 23 s (13 atoms, 336 k-points) on 16 vCPUs (AMD EPYC), summing to 3.8 min.", "r²SCAN relaxation, 3 runs (13 atoms, spin-polarised): from 20 s (196 k-points, 6 steps) to 30 s (162 k-points, 8 steps) on 16 vCPUs (AMD EPYC), summing to 77 s.", "r²SCAN single point with band energies (13 atoms, 7×7×7 k-mesh, bands at 94 k-points, spin-polarised): 11 s on 16 vCPUs (AMD EPYC).", "r²SCAN single point with density of states (13 atoms, 108 k-points, 864-point k-mesh for the density of states, spin-polarised): 15 s on 16 vCPUs (AMD EPYC).", "r²SCAN+SOC single point with density of states (13 atoms, 108 k-points, 864-point k-mesh for the density of states): 38 s on 16 vCPUs (AMD EPYC).", "Together these used 1.7 vCPU-hours."]}}